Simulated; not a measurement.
{"formula": "CoNi9Zn2", "space_group": "P4/mmm", "property": "magnetocrystalline anisotropy and orbital moments", "method": {"name": "r²SCAN with spin–orbit coupling, in the projected form, by second variation, summed by tetrahedra, without the spins' canting", "program": "dft", "known_error": "On 20 ferromagnetic metals in our tests, given their measured structures and orders, it had the measured easy direction for 16 and the anisotropy constant within a factor of two for 10, but another order can reverse its sign. r²SCAN has no unique form for spins that can tilt. On 60 random magnets with small cells, in the DFT code but with smearing, older PAW data and coarser k-meshes, the spin–orbit part in its multicollinear form, which we trust less, differed from the projected form's by a median of 21%, and had the other sign for 6."}, "notes": ["The anisotropy field is 2K/M, the magnetic hardness is √(K/μ₀M²), and the bound on the energy product is for a coercivity as large as that field.", "The anisotropy is for 0 K, and includes the dipolar energy. We haven't tested the orbital moments against measurements.", "An element's sites are numbered as they come in the structure.", "The remaining notes are on the crystal's structure and ground state.", "r²SCAN puts the magnetic metals Cr, Fe and Co too low in energy beside many of their compounds, so one that has been made can seem unstable, most of all where that element is among its competing phases.", "r²SCAN can give a metal moments that are too large, or that the real one lacks, and can choose the wrong order."], "structure": {"cell": {"a": 3.514, "c": 10.574}, "sites": [["Co", "1a", 0, 0, 0], ["Ni", "1c", 0.5, 0.5, 0], ["Ni", "2e", 0, 0.5, 0.5], ["Ni", "2h", 0.5, 0.5, 0.3315], ["Ni", "4i", 0, 0.5, 0.1612], ["Zn", "2g", 0, 0, 0.3325]], "relaxed_in": "r²SCAN", "starting_structure": "a calculated one from the Alexandria database"}, "values": {"anisotropy_constant_MJ_per_m3": 0.33, "anisotropy_energy_meV_per_magnetic_atom": 0.027, "easy_axis": "c", "direction_is_clear_of_the_k_point_error": true, "anisotropy_field_T": 1.3, "magnetic_hardness_parameter": 1.0, "bound_on_the_energy_product_kJ_per_m3": 82, "spin_magnetisation_T": 0.64, "orbital_moments_μB": {"spins along c": {"Co": 0.079, "Ni1": 0.053, "Ni2": 0.031, "Ni3": 0.035, "Ni4": 0.043}, "spins along a": {"Co": 0.075, "Ni1": 0.043, "Ni2": 0.033, "Ni3": 0.033, "Ni4": 0.044}}}, "ground_state": {"method": "r²SCAN", "program": "dft", "energy_above_hull_meV_per_atom": 11, "magnetic_order": "ferromagnetic"}, "notes_on_the_results": {"notes": ["Spin–orbit coupling is added to the collinear state by second variation. In r²SCAN the spin moments within atomic spheres are Co 2.16, Ni1 0.78, Ni2 0.52, Ni3 0.53, Ni4 0.72, Zn −0.03 μB. The magnetic atoms are taken to be those of Co, Ni1, Ni2, Ni3 and Ni4.", "The easy axis is c. Spins at right angles to it, along a, cost 0.0270 meV per magnetic atom more, so K = 0.332 MJ/m³, to within about 0.028 from the k-points and how they are summed.", "In meV per magnetic atom, the energy along a less that along c is made of +0.0303 from spin–orbit coupling in second variation with smearing, +0.0010 from removing the smearing and −0.0042 from the dipolar fields between the atoms (without a sample's shape). Half the change in each element's spin–orbit energy is Co +0.0323, Ni −0.0011, Zn −0.0009. That splits what two elements cause together equally between them, and would add up to the first part if second order were exact.", "Orbital moments are means over a site's atoms, projected on orthogonalised (Löwdin) atomic orbitals, in second variation, and positive where parallel to the atom's spin.", "The dipolar part is summed over the spin density of the run without spin–orbit coupling. It leaves out each atom's field on itself, taking an atom to be all the points that lie nearest to it.", "In its projected form, r²SCAN sees the spin density only along the direction that is being tested, so a tilt of the spins away from that direction has no exchange field. Symmetry lets the spins cant when they lie along some of these directions. The projected form leaves out the energy of that canting, which can exceed the whole anisotropy, and reverse its sign.", "The finest k-mesh has 2,304 points. The directions' energies are summed on it by tetrahedra, which have no smearing but converge more slowly with the k-mesh. The density, the spin and orbital moments and the elements' shares have a Gaussian smearing of 0.1 eV. The PAW data and the cutoff, of 561 eV, are the defaults of the DFT code."]}, "run_times": {"this_property": ["r²SCAN single point (12 atoms, 288 k-points, spin-polarised): 76 s on 4 vCPUs (Intel Xeon).", "NumPy and SciPy, dipolar sum over the spin density: 12 s on 4 vCPUs (Intel Xeon).", "r²SCAN single point with force-theorem magnetic anisotropy, continued from the converged state (12 atoms, 288 k-points, 2,304-point k-mesh for the non-self-consistent bands, spin-polarised): 9.1 min on 4 vCPUs (Intel Xeon).", "Together these used 42 vCPU-minutes."]}}